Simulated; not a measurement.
{"formula": "Ta2W3Mo2", "space_group": "C2/m", "property": "plasma frequency and Fermi velocity", "method": {"name": "r²SCAN", "program": "The DFT code and BoltzTraP2 26.3.1", "known_error": "In our tests on 28 metals, its plasma frequencies missed the measured ones by 13% in the median and were mostly too high, most of all in the magnets Fe and FeSn, at 1.7 and 2.6 times the measured."}, "notes": ["BoltzTraP2 interpolated the bands from 3883 irreducible k-points. The sums over the Fermi surface are at 300 K, without spin–orbit coupling. The plasma frequency is Drude's, unscreened. All electrons are taken to have one mean free path λ, which isn't calculated. Correlations that make electrons heavier are left out."], "caution": "The crystal's structure or ground state is in some doubt; see the notes after the results.", "values": {"plasma_frequency_eV": 6.57, "rms_fermi_velocity_1e5_m_per_s": 7.97, "resistivity_times_mean_free_path_1e-16_ohm_m2": 9.52, "lowest_plasma_frequency_eV": 6.51, "highest_plasma_frequency_eV": 6.65, "resistivity_times_mean_free_path_along_best_axis_1e-16_ohm_m2": 9.01, "resistivity_times_mean_free_path_along_worst_axis_1e-16_ohm_m2": 9.97}, "structure": {"cell": {"a": 9.603, "b": 4.51, "c": 5.304, "beta": 96.07}, "sites": [["Ta", "4i", 0.4266, 0, 0.7181], ["W", "2a", 0, 0, 0], ["W", "4i", 0.2838, 0, 0.1482], ["Mo", "4i", 0.1413, 0, 0.5753]], "relaxed_in": "r²SCAN", "starting_structure": "a calculated one from the Alexandria database"}, "ground_state": {"method": "r²SCAN", "program": "dft", "energy_above_hull_meV_per_atom": 33, "magnetic_order": "none"}, "notes_on_the_results": {"notes": ["The plasma frequency is 6.65 eV at 20° from a, 6.54 at 20° from the normal to the ab plane and 6.51 along b, with a root mean square of 6.57. On their own k-mesh, these sums have 0.42 states per eV and atom at the Fermi level.", "The resistivity times λ is 9.01 × 10⁻¹⁶ Ω m² at 17° from [10−1], 9.64 at 15° from [101] and 9.97 along b, with a harmonic mean of 9.52.", "The remaining notes are on the crystal's structure and ground state.", "Another structure of this formula, one from Alexandria in space group R-3m, lies 21 meV per atom below the crystal."]}, "run_times": {"this_property": ["r²SCAN single point with band energies, 9 runs (7 atoms, 384 k-points): from 14 s (bands at 320 k-points) to 34 s (bands at 1,294 k-points) on 16 vCPUs (Intel Xeon), summing to 3.0 min.", "BoltzTraP2, band interpolation and Boltzmann transport, 3 runs (7 atoms): from 11 s (4 bands, 186 irreducible k-points) to 16 s (5 bands, 1,411 irreducible k-points) on 4 vCPUs (AMD EPYC), summing to 40 s.", "BoltzTraP2, band interpolation and Boltzmann transport (7 atoms, 5 bands, 3,883 irreducible k-points): 66 s on 32 vCPUs (AMD EPYC).", "Together these used 86 vCPU-minutes."]}}